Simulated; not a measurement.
{"formula": "Ba2NiZn3Ge4", "space_group": "P-4m2", "property": "optical response and colour of a metal", "method": {"name": "r²SCAN", "program": "dft", "known_error": "In our tests on 21 metals, its reflectance near 633 nm missed the measured one by 4 percentage points in the median, but by 19 to 28 in copper, TiN and AuAl₂, and in an earlier test by 38 in VN."}, "notes": ["The spectrum is that of independent particles, without local fields or spin–orbit coupling. The free electrons' damping isn't calculated, but taken as 0.1 eV. The transitions between bands are smeared by 0.1 eV, and their lifetimes, which would smooth peaks and dips, are left out.", "A reflectance is a flat surface's at normal incidence, and the colour is that of its mirror reflection in daylight. They and ε are means over polarisations. The film is free-standing and has that mean ε, and the sunlight is AM1.5G. The sphere is far smaller than the wavelength, and a value for a range is a mean over photon energy. The dip is the lowest clear local minimum from 390 to 750 nm, and its place is only rough.", "The lowest plasmon is taken as the first energy at which ε₁ rises through zero with an ε₂ under 2, or under 5 if that zero is sharp. The strongest peak of energy loss can lie far higher. Over 8 eV ε₁ often grazes zero, so the plasmon can be many eV wide, and another zero could have counted. Its energy hasn't been tested against measurement."], "values": {"unscreened_plasma_energy_of_free_electrons_eV": 4.19, "least_unscreened_plasma_energy_over_polarisations_eV": 2.59, "polarisation_of_plasmon_and_onset": "across c", "lowest_plasmon_eV": 12.33, "interband_onset_eV": null, "reflectance_percent": {"450 nm": 46, "550 nm": 53, "633 nm": 48, "650 nm": 48}, "permittivity_at_633_nm": {"ε1": 3.7, "ε2": 13}, "dip_in_reflectance": {"wavelength_nm": 630, "reflectance_percent": 48}, "interband_ε2": {"0.5 eV": 81, "0.75 eV": 51, "1 eV": 27, "1.25 eV": 17, "1.5 eV": 12, "2 eV": 14, "3 eV": 11, "5 eV": 8.0}, "colour_CIELAB": {"L*": 77, "a*": -5, "b*": 5, "C*": 7}, "sunlight_absorbed_by_an_opaque_piece_percent": 41, "daylight_through_a_10_nm_film_percent": 27, "width_of_hyperbolic_range_eV": 0.0, "absorption_of_a_small_sphere_in_water_um2_per_um3": {"400 to 700 nm": 19, "700 to 1350 nm": 6.9}, "mean_interband_ε2_from_800_to_2500_nm": 34}, "structure": {"cell": {"a": 4.459, "c": 10.513}, "sites": [["Ba", "2g", 0, 0.5, 0.2444], ["Ni", "1a", 0, 0, 0], ["Zn", "1b", 0.5, 0.5, 0], ["Zn", "2g", 0, 0.5, 0.6323], ["Ge", "1c", 0.5, 0.5, 0.5], ["Ge", "1d", 0, 0, 0.5], ["Ge", "2g", 0, 0.5, 0.8852]], "relaxed_in": "r²SCAN", "starting_structure": "a calculated one from the Alexandria database"}, "ground_state": {"method": "r²SCAN", "program": "dft", "energy_above_hull_meV_per_atom": 83, "magnetic_order": "none"}, "notes_on_the_results": {"notes": ["The free electrons' plasma energy is 4.19 eV (4.8 across c and 2.6 along c). The plasmon is given for light polarised across c, where the crystal conducts best. With the transitions between bands, the lowest plasmon lies at 12.33 eV, where that polarisation's ε₁ rises through zero and ε₂, with the free electrons' part, is 0.72.", "Up to 8 eV, the mean ε₂ of the transitions between bands has a local peak of 18 at 2.2 eV. For light polarised across c, the ε₂ of the transitions between bands is already over 1 at 0.3 eV, the lowest energy that is looked at, so no onset is given. A clear window, in which it stays under 1 just above the plasmon, is looked for only where the plasmon lies under 5 eV.", "At 633 nm, by axis, ε is −1.9 + 12i across c and 15 + 16i along c. Depending on the polarisation, it reflects 49% across c and 45% along c, a contrast of 4 points.", "The absorption of a small sphere of it in water has no strong, clear peak between 0.5 and 5 eV, but rises to 68 μm² per μm³ by 5 eV. The sphere's plasmon needs ε₁ near −3.5 and a small ε₂.", "From 1.38 eV to 4.12 eV, ε₁ is negative for one polarisation and positive for another. But to count as hyperbolic it has to be larger in size than ε₂ in both, and no such range is 0.05 eV wide. Within that stretch it comes nearest at 1.56 eV, where ε is −13 + 14i across c and 6.2 + 6.2i along c."]}, "run_times": {"this_property": ["r²SCAN single point with independent-particle optics (10 atoms, 294 k-points, 147-point k-mesh for the optics, 141 bands, k·p interpolation between the k-points): 1.7 min on 4 vCPUs (Intel Xeon)."]}}